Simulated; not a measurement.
{"formula": "SrH2", "space_group": "Pnma", "property": "relaxed structure and ground state", "method": {"name": "vdW-DF2", "program": "VASP 6.6.1", "in_general": "The crystal is relaxed with density functional theory in VASP, a plane-wave PAW code, using vdW-DF2, a nonlocal van der Waals functional, with spin. DFT starts from a learned potential's guess (PET-MAD or PET-OMat) where that lies near the starting structure, and from the starting structure too where the guess goes far. A few collinear magnetic orders are tried wherever a moment survives, and the relaxation keeps the starting symmetry unless such an order lowers it. All this is at 0 K, for perfectly ordered crystals, without zero-point energy, spin–orbit coupling or a Hubbard U. VASP gives the energies, forces and stresses, and our own optimiser moves the atoms and the cell, with the stress corrected for the finite cutoff."}, "structure": {"cell": {"a": 6.465, "b": 3.88, "c": 7.416}, "sites": [["Sr", "4c", 0.2398, 0.25, 0.1119], ["H", "4c", 0.3573, 0.25, 0.4276], ["H", "4c", 0.4723, 0.25, 0.8275]], "relaxed_in": "vdW-DF2", "starting_structure": "a measured one, of the deuterated compound, from the Crystallography Open Database", "before_relaxation": {"space_group": "Pnma", "cell": {"a": 6.361, "b": 3.857, "c": 7.303}, "sites": [["Sr", "4c", 0.2393, 0.25, 0.1105], ["H", "4c", 0.37, 0.25, 0.42], ["H", "4c", 0.45, 0.25, 0.83]]}}, "values": {"volume_Å3_per_atom": 15.5, "density_g_per_cm3": 3.2, "formation_energy_eV_per_atom": -0.706, "band_gap_eV": 3.63, "least_direct_gap_eV": 4.24, "magnetic_order": "none"}, "measured": ["Measured at 293 K: a = 6.361 Å, b = 3.857 Å and c = 7.303 Å (European Journal of Solid State and Inorganic Chemistry 33, 453, 1996; COD 4030810). That crystal had deuterium in place of hydrogen. The relaxed volume is 3.8% larger. In the measured cell, the relaxed fractional coordinates put every atom but H within 0.02 Å of its measured place, and every H within 0.15 Å."], "notes_on_the_results": {"notes": ["Relaxed SrH₂: space group Pnma, 12 atoms in the primitive cell, 15.50 Å³ per atom, 3.20 g/cm³", "Neighbours: Sr has 9 H at 2.46 to 2.86 Å. H1 has 4 Sr (3 at 2.46 and 1 at 2.49 Å). H2 has 5 Sr (1 at 2.59, 2 at 2.73 and 2 at 2.86 Å). The shortest Sr–Sr distance is 3.83 Å.", "DFT ends in this structure both from the starting structure and from a learned potential's guess.", "Formation energy: −0.706 eV per atom, from fcc Sr (space group Fm-3m) and H₂ molecules.", "Magnetism: no moments survive from a start with parallel spins.", "Band gap (vdW-DF2): 3.63 eV, indirect, from a point near k = (0, 0, 0.17) to a point near k = (0.43, 0.37, 0.01). The least direct gap is 4.24 eV, at a point near k = (0, 0, 0.3). Here k is in the reciprocal axes of the conventional cell."]}, "run_times": {"this_calculation": ["VASP, vdW-DF2 single point, 3 runs (12 atoms): from 37 s (45 k-points, spin-polarised, light settings) to 48 s (108 k-points) on 16 vCPUs, summing to 2.1 min.", "The learned potential PET-OMat, finite-difference Hessian to precondition DFT's relaxation, 2 runs (12 atoms): 8 s each on 4 vCPUs (Intel Xeon).", "VASP, vdW-DF2 relaxation, 2 runs (12 atoms, 24 k-points, 4 steps): 88 to 95 s each on 16 vCPUs (AMD EPYC).", "VASP, vdW-DF2 single point with band energies (12 atoms, 54 k-points, bands at 161 k-points): 2.4 min on 16 vCPUs (Intel Xeon).", "Together these used 2.0 vCPU-hours."]}}